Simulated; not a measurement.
{"formula": "Ca2AuZn2As3", "space_group": "P6_3/mmc", "property": "plasma frequency and Fermi velocity", "method": {"name": "r²SCAN", "program": "The DFT code and BoltzTraP2 26.3.1", "known_error": "In our tests on 28 metals, its plasma frequencies missed the measured ones by 13% in the median and were mostly too high, most of all in the magnets Fe and FeSn, at 1.7 and 2.6 times the measured."}, "caution": "Some of these results are doubtful; see the notes after them.", "values": {"plasma_frequency_eV": null, "rms_fermi_velocity_1e5_m_per_s": null, "resistivity_times_mean_free_path_1e-16_ohm_m2": null}, "structure": {"cell": {"a": 4.289, "c": 21.811}, "sites": [["Ca", "4e", 0, 0, 0.1572], ["Au", "2c", "1/3", "2/3", 0.25], ["Zn", "4f", "1/3", "2/3", 0.5422], ["As", "2d", "1/3", "2/3", 0.75], ["As", "4f", "1/3", "2/3", 0.0754]], "relaxed_in": "r²SCAN", "starting_structure": "a calculated one, made by putting other elements into a structure from the Materials Project or the Crystallography Open Database and relaxing it with the learned potential PET-OMat"}, "ground_state": {"method": "r²SCAN", "program": "dft", "energy_above_hull_meV_per_atom": 23, "magnetic_order": "none"}, "notes_on_the_results": {"notes": ["The sums over the Fermi surface are at 300 K, without spin–orbit coupling. The plasma frequency is Drude's, unscreened. All electrons are taken to have one mean free path λ, which isn't calculated. Correlations that make electrons heavier are left out. The figures below failed a check, so they are only a guide, and aren't given as values.", "The plasma frequency is 1.28 eV in the ab plane and 0.12 along c, with a root mean square of 1.04. The root-mean-square velocity is 5.02 × 10⁵ m/s. On their own k-mesh, these sums have 0.036 states per eV and atom at the Fermi level.", "The resistivity times λ is 166 × 10⁻¹⁶ Ω m² in the ab plane and 12000 along c, with a harmonic mean of 248. A product of over 999 isn't given as a value, since it is only rough, and the k-mesh's noise can make it far too low.", "These figures aren't settled: between the two densest k-meshes that were used, the lowest, the middle and the highest plasma frequency differ by 0.01, 0.10 and 0.10 eV, and their root mean square by 8%.", "A plasma frequency under 0.2 eV may be mostly the k-mesh's noise.", "These figures fail our check of the slopes at some points, where the interpolated ones are about 8% too shallow.", "The remaining notes are on the crystal's structure and ground state.", "The ground state's bands, in r²SCAN, touch or overlap only slightly, and that functional can close a real gap."]}, "run_times": {"this_property": ["r²SCAN single point with band energies, 32 runs (16 atoms, 162 k-points): from 15 s (bands at 32 k-points) to 1.9 min (bands at 1,281 k-points) on 16 vCPUs (AMD EPYC), summing to 31 min.", "BoltzTraP2, band interpolation and Boltzmann transport, 6 runs (16 atoms, 8 bands): from 3 s (32 irreducible k-points) to 51 s (2,317 irreducible k-points) on 4 vCPUs (AMD EPYC), summing to 78 s.", "BoltzTraP2, band interpolation and Boltzmann transport, 2 runs (16 atoms, 8 bands): 5.3 min (5,805 irreducible k-points) and 33 min (16,653 irreducible k-points) on 32 vCPUs (AMD EPYC).", "Together these used 29 vCPU-hours."]}}